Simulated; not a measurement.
{"formula": "CoPt", "space_group": "Cmcm", "property": "magnetic ground state among collinear orders", "method": {"name": "r²SCAN", "program": "dft", "known_error": "On metals of V to Ni other than oxides and halides in our tests, it told rightly whether a magnet has a net moment or is an antiferromagnet in 82 of 96, made strong magnets' net moments 14% too large on average, and gave moments to 13 of 22 that have no magnetic order. Its competing phases and elements may have used any of our builds. Put on one zero, their energies agreed within 0.13 meV per atom in nine of ten, but about one magnetic run in fifty ended in another state."}, "notes": ["The moments are spins alone, and a site's is that within a sphere whose radius is about 0.4 of its atom's shortest bond.", "The values with spin–orbit coupling rest on a further run, with no atom moved and the spins started along c. All the others leave it out.", "Moments that are too large can reverse the polarisation's sign, as they do in iron.", "r²SCAN puts the magnetic metals Cr, Fe and Co too low in energy beside many of their compounds, so one that has been made can seem unstable, most of all where that element is among its competing phases.", "In our tests r²SCAN made most magnetic metals' net moments too large, a few by over half. A weak moment can be several times too large, and even a large one may not be real."], "caution": "Some of these results are doubtful; see the notes after them.", "values": {"magnetic_order": "ferromagnetic", "kind_of_order_is_decided_in_this_method": true, "net_moment_μB_per_formula_unit": 2.5, "magnetisation_T": 1.1, "site_moments_μB": {"Co": 2.21, "Pt": 0.42}, "spin_polarisation_at_fermi_level_percent": -58, "with_spin_orbit": {"sizes_of_spin_moments_μB": {"Co": 2.2, "Pt": 0.41}, "net_spin_moment_μB_per_formula_unit": 2.48}, "without_it_on_the_same_k_points": {"sizes_of_spin_moments_μB": {"Co": 2.21, "Pt": 0.42}, "net_spin_moment_μB_per_formula_unit": 2.5}, "list_of_orders": [{"order": "parallel spins", "energy_meV_per_magnetic_atom": 0}, {"order": "spins opposed in none of the Co–Co pairs at 2.39 Å, none at 2.68 Å, all at 4.37 Å and all at 5.08 Å", "energy_meV_per_magnetic_atom": 62}, {"order": "spins opposed in none of the Co–Co pairs at 2.39 Å, half at 2.68 Å, 1/4 at 4.37 Å and 1/4 at 5.08 Å", "energy_meV_per_magnetic_atom": 110}, {"order": "spins opposed in none of the Co–Co pairs at 2.39 Å, all at 2.68 Å, half at 4.37 Å and half at 5.08 Å", "energy_meV_per_magnetic_atom": 196}, {"order": "spins opposed in all of the Co–Co pairs at 2.39 Å, none at 2.68 Å, none at 4.37 Å and all at 5.08 Å", "energy_meV_per_magnetic_atom": 273}]}, "measured": ["Measured on CoPt (P4/mmm): ordered moment 1.7 μB (powder, for Co, neutron diffraction).", "Measured on CoPt (CuAuI type, P4/mmm): ordered moment 0.25 μB (for Pt, atomically ordered).", "Measured on CoPt (CuAuI type, P4/mmm): ordered moment 1.6 μB (for Co, ordered).", "Measured on CoPt (CuAuI type, P4/mmm): ordered moment 0.25 μB (for Pt, ordered).", "Measured on CoPt (P4/mmm): ordered moment 1.7 μB (for Co, on a powder).", "Measured on CoPt (P4/mmm): ordered moment 0.25 μB (powder, for Pt, neutron diffraction).", "Measured on CoPt (P4/mmm): saturation magnetisation 1 T (0 K, bulk).", "Measured on CoPt (tetragonal, P4/mmm): saturation magnetisation 1 T.", "Measured on CoPt (L1_0, P4/mmm): saturation magnetisation 1.01 T.", "Measured on CoPt (L1_0, P4/mmm): saturation moment per atom 0.95 μB (sample only partially ordered, neutron diffraction).", "Measured on CoPt (tetragonal, P4/mmm): saturation moment per atom 1.18 μB.", "Measured on CoPt (tetragonal, P4/mmm): saturation moment per atom 1.18 μB (low temperature)."], "structure": {"cell": {"a": 2.682, "b": 9.805, "c": 4.053}, "sites": [["Co", "4c", 0, 0.0648, 0.25], ["Pt", "4c", 0, 0.3307, 0.25]], "relaxed_in": "r²SCAN", "starting_structure": "a calculated one from the Alexandria database"}, "ground_state": {"method": "r²SCAN", "program": "dft", "energy_above_hull_meV_per_atom": 24}, "notes_on_the_results": {"notes": ["By their coarse meshes of k-points, the list's energies can be several meV off.", "The polarisation is averaged over about 0.1 eV, and is negative since it favours the minority spin.", "Another structure of this formula, a measured one (COD 1525472) in space group P4/mmm, lies 22 meV per atom below the crystal.", "This is the lowest state found from 12 collinear starts. The list's distances and energies, per Co, are from rougher runs with fewer k-points, on the structure relaxed from parallel spins. With the two compared states relaxed and with the full k-points, the best other state lies 54 meV per Co higher. The list leaves out further states, from +208 up."]}}